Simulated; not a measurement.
{"material": "amorphous SiO₂/largely crystalline HfO₂ with an oxide layer of 50% La and 50% Li", "family": "dipole layers between amorphous silica and largely crystalline hafnia", "design": {"dopant": "La", "codopant": "Li", "share": 50}, "added_cations_1e14_per_cm2": {"La": 3.63, "Li": 3.63}, "method": "Learned potentials made this structure. NEP89 quenched the two films, and PET-MAD relaxed them, and then, with every mass set to 25 u, melted the middle of the stack at 5000 K, held it at 3200 K for 4.5 ps, cooled it to 1400 K in 9 ps and then to 100 K, and relaxed it. r²SCAN at 500 eV (PAW, Γ point, dipole correction) then relaxed it for up to 12 steps, towards 0.12 eV/Å. Atoms tagged 0 stayed where the potentials put them, and those tagged 2 moved as one body. The undoped stacks' and crystalline oxides' values were calculated beforehand in the DFT code, with the same PAW files. A threshold shift is the vacuum step of a blank, which is the same stack with a layer of HfO₂, less this stack's.", "check_against_measurements": "This method missed its check: for six elements, differences between mean shifts were 0.32 V off, where 0.25 was allowed and predicting no change gives 0.44. That supports a large change's direction, and not its size. The other quantities are unchecked. No measured shift was compared for Li.", "limits": "There is no silicon channel, gate metal or fixed charge, and the layer was put at the interface by hand. The potentials have no explicit long-range electrostatics. PET-MAD's energies favour large dipoles more than r²SCAN's do, so it probably exaggerates differences between layers. The slab's free faces can set its gap. The melt's height is fixed by an assumed volume for each oxide, which the added thickness mostly repeats.", "note": "This is one small glass. Its step scatters from glass to glass by 0.6 to 1.2 V, depending on the layer, so only the mean of many is a prediction. A state's shares are as the DFT code divides it among the atoms, and another division would give other shares.", "zero_of_the_shifts": "The blank only adds HfO₂ to HfO₂, which should shift nothing, yet its vacuum step lies 0.26 ± 0.05 V from that of the stack with no layer, for an unknown cause. So the zero of these shifts is unsure by about that much, and those from the blank were mostly more negative than the measured ones.", "threshold_shift_of_all_cells_V": {"mean": -0.989, "standard_error": 0.079, "cells": 128, "mean_from_the_stack_with_no_layer": -0.724}, "r2SCAN": {"vacuum_step_hafnia_less_silica_eV": -1.231, "slab_gap_eV": 3.961, "highest_filled_state_shares": {"Si": 0.01, "O": 0.95, "Hf": 0.02, "Li": 0.0, "La": 0.01}, "lowest_empty_state_shares": {"Si": 0.0, "O": 0.4, "Hf": 0.6, "Li": 0.0, "La": 0.0}, "threshold_shift_V": -0.911, "largest_force_left_eV_per_angstrom": 0.083, "dopants": {"La": {"effective_coordination_number": 5.04, "oxygen_bond_angstrom": 2.416, "share_of_its_oxygens_on_Si": 0.48, "share_of_its_oxygens_on_Hf": 0.7}, "Li": {"effective_coordination_number": 3.3, "oxygen_bond_angstrom": 1.949, "share_of_its_oxygens_on_Si": 0.62, "share_of_its_oxygens_on_Hf": 0.54}}, "Si_O_Si_bridges": 41, "oxygens_on_one_Si": 14, "O_O_bonds": 0}, "structure_from_the_learned_potentials": {"cell_angstrom": [10.5, 10.5, 29.0], "elements": "Si Si O O O Si O Si Si O O Si O O Si O O O O O O Si O O Si Si Si Si O O O Si O O O O Si O Si O O O O O Si O O O Si O O Si O Si O O Si O O O Si O Si O O O O O Si O Si O Hf O Hf O O O O O O O O O Hf Hf Hf Hf O O O O O O O Hf Hf Hf O O O O O Hf Hf O O O O Hf O Hf O O O Hf O Hf Hf O Hf O O Hf O O O O Hf Hf Hf O Hf O O O O O Hf O Hf O O O O O O O Li O La Li O O La La Li La Li O", "tags": "1101001110111000010010110100001001100010000000110111110001011111001110111111111111212121212221121122212222212222121221221212122121211121211112221111111111111111", "positions_angstrom": [[3.638, 4.599, 16.034], [5.757, 7.551, 9.79], [6.332, 1.3, 5.488], [6.988, 2.46, 11.342], [5.314, 8.679, 8.696], [4.929, 1.329, 6.342], [4.282, 2.093, 11.649], [8.252, 3.33, 10.78], [2.453, 10.399, 14.251], [9.841, 3.925, 7.215], [5.883, 2.16, 13.773], [7.802, 7.244, 14.494], [1.076, 3.65, 11.767], [1.359, 10.039, 5.735], [8.41, 9.022, 7.682], [3.289, 8.158, 5.915], [5.456, 6.79, 6.711], [5.424, 4.406, 12.267], [3.045, 9.826, 7.928], [9.927, 9.384, 7.253], [4.496, 6.639, 10.337], [8.284, 3.799, 7.677], [1.751, 1.289, 10.941], [4.314, 1.844, 18.155], [10.483, 0.13, 6.38], [9.09, 6.122, 11.849], [7.74, 1.018, 6.262], [6.879, 6.454, 7.406], [4.402, 2.863, 6.422], [0.426, 1.409, 7.25], [3.09, 10.429, 12.723], [3.821, 6.833, 6.694], [3.861, 0.31, 5.652], [8.708, 8.524, 14.841], [1.634, 1.293, 14.496], [8.003, 7.577, 7.077], [0.567, 2.962, 7.641], [3.082, 6.84, 8.172], [0.641, 2.466, 10.776], [7.867, 2.301, 7.249], [8.279, 9.181, 9.274], [9.19, 0.723, 5.509], [6.716, 6.516, 9.025], [3.444, 5.372, 6.068], [4.472, 10.071, 8.701], [1.948, 3.514, 7.067], [9.498, 2.214, 11.044], [4.031, 10.46, 10.221], [2.856, 9.693, 6.297], [7.64, 4.055, 17.039], [8.551, 4.616, 11.686], [3.422, 5.807, 9.367], [6.558, 8.211, 11.024], [1.492, 2.437, 15.643], [8.104, 3.951, 9.269], [0.556, 2.949, 9.26], [3.469, 4.04, 7.017], [2.552, 5.509, 12.957], [7.447, 10.14, 7.044], [1.345, 9.218, 14.387], [5.615, 2.821, 12.326], [8.156, 6.87, 12.939], [1.527, 5.207, 11.782], [5.98, 0.141, 19.818], [3.98, 4.497, 8.522], [5.157, 0.792, 7.875], [2.16, 5.517, 10.304], [8.796, 9.531, 11.877], [3.289, 0.842, 11.396], [7.414, 4.981, 6.981], [8.21, 8.56, 10.78], [8.94, 7.11, 10.583], [7.77, 3.757, 18.991], [4.922, 5.037, 15.116], [7.891, 7.125, 19.236], [0.235, 6.595, 14.999], [2.414, 5.598, 16.099], [4.218, 9.236, 18.161], [6.199, 7.619, 14.77], [7.836, 7.045, 17.273], [6.023, 3.078, 19.905], [7.629, 1.7, 18.042], [2.513, 9.509, 23.503], [7.899, 9.243, 18.626], [2.511, 2.825, 21.978], [1.569, 7.657, 15.826], [6.01, 8.074, 21.983], [4.85, 8.742, 16.054], [4.261, 6.671, 21.497], [9.981, 0.198, 19.013], [9.512, 9.506, 23.508], [7.761, 9.193, 21.691], [2.51, 1.449, 23.45], [9.742, 7.937, 19.886], [6.341, 10.12, 16.26], [4.263, 0.16, 23.075], [0.887, 5.687, 19.439], [0.771, 9.051, 18.971], [2.512, 6.7, 23.453], [0.761, 9.193, 21.688], [0.764, 6.672, 21.496], [0.607, 9.132, 17.007], [0.761, 3.943, 21.685], [6.011, 2.826, 21.978], [7.762, 0.159, 23.076], [2.509, 4.258, 23.504], [7.76, 6.673, 21.497], [2.594, 2.683, 19.9], [4.26, 1.422, 21.494], [7.762, 5.409, 23.076], [0.764, 1.421, 21.492], [9.512, 2.825, 21.977], [9.355, 2.596, 19.862], [6.013, 4.254, 23.507], [9.161, 5.38, 19.22], [4.261, 5.409, 23.079], [7.763, 1.421, 21.493], [6.411, 5.661, 16.689], [0.762, 5.409, 23.075], [9.512, 6.696, 23.451], [4.052, 0.411, 19.425], [4.262, 3.943, 21.69], [2.428, 7.999, 19.854], [9.512, 8.075, 21.982], [0.884, 6.851, 17.898], [4.265, 9.196, 21.686], [9.512, 1.445, 23.446], [7.87, 5.759, 15.156], [2.513, 8.076, 21.98], [4.2, 7.207, 19.177], [0.762, 0.16, 23.074], [0.994, 1.774, 17.049], [4.218, 3.678, 19.201], [0.505, 3.611, 15.183], [6.011, 9.503, 23.512], [3.097, 5.436, 19.343], [9.512, 4.256, 23.505], [0.754, 3.982, 18.522], [7.938, 0.567, 19.569], [3.06, 3.077, 15.711], [0.765, 1.924, 19.048], [6.013, 1.443, 23.445], [7.762, 3.943, 21.688], [6.009, 6.694, 23.453], [5.983, 7.848, 19.884], [4.623, 4.295, 17.334], [0.186, 6.069, 12.113], [4.923, 7.033, 17.28], [1.398, 5.155, 14.441], [3.461, 7.774, 14.994], [8.785, 9.886, 16.625], [8.328, 0.791, 11.787], [6.478, 5.46, 18.894], [2.009, 0.16, 19.314], [4.708, 6.326, 13.143], [9.836, 5.113, 16.507], [6.092, 9.285, 18.6], [5.448, 1.74, 15.956], [10.01, 8.907, 13.419], [3.735, 10.402, 15.313]]}, "structure_after_r2SCAN": {"cell_angstrom": [10.5, 10.5, 29.0], "elements": "Si Si O O O Si O Si Si O O Si O O Si O O O O O O Si O O Si Si Si Si O O O Si O O O O Si O Si O O O O O Si O O O Si O O Si O Si O O Si O O O Si O Si O O O O O Si O Si O Hf O Hf O O O O O O O O O Hf Hf Hf Hf O O O O O O O Hf Hf Hf O O O O O Hf Hf O O O O Hf O Hf O O O Hf O Hf Hf O Hf O O Hf O O O O Hf Hf Hf O Hf O O O O O Hf O Hf O O O O O O O Li O La Li O O La La Li La Li O", "tags": "1101001110111000010010110100001001100010000000110111110001011111001110111111111111212121212221121122212222212222121221221212122121211121211112221111111111111111", "positions_angstrom": [[3.962, 4.48, 16.002], [5.765, 7.555, 9.79], [6.332, 1.3, 5.488], [7.065, 2.408, 11.288], [5.314, 8.679, 8.696], [4.929, 1.329, 6.342], [4.356, 2.103, 11.643], [8.324, 3.294, 10.757], [2.698, 10.305, 14.243], [9.841, 3.925, 7.215], [6.057, 2.077, 13.705], [8.034, 7.163, 14.452], [1.114, 3.66, 11.764], [1.359, 10.039, 5.735], [8.41, 9.022, 7.682], [3.289, 8.158, 5.915], [5.456, 6.79, 6.711], [5.576, 4.363, 12.234], [3.045, 9.826, 7.928], [9.927, 9.384, 7.253], [4.508, 6.638, 10.336], [8.284, 3.799, 7.677], [1.825, 1.304, 10.963], [4.668, 1.726, 18.133], [10.483, 0.13, 6.38], [9.181, 6.091, 11.78], [7.74, 1.018, 6.262], [6.879, 6.454, 7.406], [4.402, 2.863, 6.422], [0.426, 1.409, 7.25], [3.255, 10.391, 12.694], [3.821, 6.833, 6.694], [3.861, 0.31, 5.652], [8.99, 8.411, 14.778], [1.877, 1.192, 14.5], [8.003, 7.577, 7.077], [0.567, 2.962, 7.641], [3.082, 6.84, 8.172], [0.698, 2.465, 10.777], [7.867, 2.301, 7.249], [8.279, 9.181, 9.274], [9.19, 0.723, 5.509], [6.716, 6.516, 9.025], [3.444, 5.372, 6.068], [4.472, 10.071, 8.701], [1.948, 3.514, 7.067], [9.563, 2.172, 11.036], [4.069, 10.47, 10.21], [2.856, 9.693, 6.297], [7.943, 3.925, 16.997], [8.682, 4.569, 11.658], [3.437, 5.812, 9.362], [6.593, 8.188, 11.023], [1.805, 2.324, 15.658], [8.104, 3.951, 9.269], [0.556, 2.949, 9.26], [3.469, 4.04, 7.017], [2.68, 5.492, 12.889], [7.447, 10.14, 7.044], [1.623, 9.097, 14.363], [5.724, 2.776, 12.292], [8.239, 6.822, 12.869], [1.598, 5.209, 11.764], [6.334, 0.006, 19.789], [3.98, 4.497, 8.522], [5.157, 0.792, 7.875], [2.162, 5.505, 10.264], [8.881, 9.469, 11.852], [3.367, 0.852, 11.398], [7.414, 4.981, 6.981], [8.249, 8.515, 10.763], [8.973, 7.065, 10.51], [8.119, 3.626, 18.949], [5.238, 4.917, 15.079], [8.242, 7.0, 19.197], [0.54, 6.474, 14.959], [2.75, 5.489, 16.036], [4.555, 9.119, 18.14], [6.453, 7.543, 14.768], [8.19, 6.892, 17.241], [6.387, 2.95, 19.878], [8.007, 1.56, 18.002], [2.88, 9.371, 23.472], [8.252, 9.116, 18.58], [2.878, 2.687, 21.947], [1.862, 7.529, 15.795], [6.377, 7.936, 21.952], [5.138, 8.652, 16.043], [4.628, 6.532, 21.466], [10.339, 0.067, 19.022], [9.879, 9.367, 23.477], [8.127, 9.054, 21.66], [2.877, 1.31, 23.419], [10.104, 7.796, 19.854], [6.632, 10.025, 16.199], [4.63, 0.021, 23.044], [1.253, 5.571, 19.4], [1.118, 8.939, 18.948], [2.878, 6.561, 23.422], [1.128, 9.054, 21.657], [1.131, 6.533, 21.466], [0.908, 9.01, 16.988], [1.128, 3.804, 21.654], [6.378, 2.687, 21.947], [8.129, 0.02, 23.045], [2.876, 4.119, 23.473], [8.126, 6.534, 21.466], [2.961, 2.552, 19.875], [4.627, 1.283, 21.463], [8.129, 5.27, 23.046], [1.13, 1.282, 21.461], [9.878, 2.686, 21.946], [9.706, 2.48, 19.834], [6.379, 4.115, 23.476], [9.506, 5.252, 19.149], [4.628, 5.271, 23.048], [8.129, 1.282, 21.462], [6.722, 5.537, 16.655], [1.129, 5.27, 23.044], [9.879, 6.557, 23.42], [4.404, 0.292, 19.402], [4.628, 3.805, 21.659], [2.778, 7.863, 19.82], [9.878, 7.936, 21.951], [1.238, 6.71, 17.84], [4.631, 9.057, 21.655], [9.878, 1.306, 23.415], [8.146, 5.674, 15.096], [2.879, 7.937, 21.95], [4.556, 7.08, 19.153], [1.129, 0.021, 23.043], [1.377, 1.628, 17.065], [4.577, 3.552, 19.175], [0.798, 3.487, 15.227], [6.378, 9.365, 23.481], [3.457, 5.306, 19.321], [9.879, 4.117, 23.474], [1.12, 3.862, 18.508], [8.29, 0.437, 19.538], [3.374, 2.959, 15.684], [1.123, 1.806, 19.041], [6.379, 1.305, 23.414], [8.129, 3.805, 21.657], [6.375, 6.556, 23.422], [6.34, 7.723, 19.85], [4.941, 4.184, 17.306], [0.271, 6.106, 12.065], [5.259, 6.917, 17.259], [1.688, 4.998, 14.436], [3.763, 7.672, 14.978], [9.105, 9.783, 16.569], [8.393, 0.738, 11.736], [6.817, 5.328, 18.866], [2.369, 0.028, 19.3], [4.88, 6.269, 13.153], [10.112, 5.035, 16.488], [6.439, 9.164, 18.564], [5.729, 1.633, 15.9], [10.266, 8.783, 13.331], [3.998, 10.297, 15.279]]}, "run_times": ["melt and quench of 2 cells with the learned potential PET-MAD, 64 runs (160 atoms): 3,018 to 5,734 s each on 4 vCPUs (AMD EPYC, Intel Xeon).", "r²SCAN relaxation, 128 runs (160 atoms): 147 to 932 s each on 16 vCPUs (AMD EPYC, Intel Xeon).", "HSE06 single point, 4 runs (160 atoms): 391 to 880 s each on 16 vCPUs (AMD EPYC, Intel Xeon)."]}